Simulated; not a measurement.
{"formula": "NiIr2F9", "space_group": "P321", "property": "surface energy and work function", "of": {"face": "(0 1 -1 2)", "termination": "IrF3, with F at 0.75 Å beneath it as cut"}, "method": {"name": "r²SCAN on a slab", "program": "dft", "known_error": "In our r²SCAN tests on four faces of Fe and Ni, work functions were 0.25 to 1.0 eV too low, and Fe's mean surface energy matched measurement; other magnets' are untested."}, "notes": ["The slab was started in the crystal's magnetic order, and no other was tried at the face.", "The surface stress is rough: in our test on one face of a metal, it went from 0.8 to 1.9 N/m with the mesh and the thickness.", "The moments are sizes, for each element's outermost atoms, however deep those lie. Each is within a sphere whose radius is about 0.4 of its atom's shortest bond, so a change in that bond at the face changes the value by that alone.", "The cut breaks 7.2 Ir–F (2.00 Å) and 3.6 Ni–F (2.02 Å) bonds per nm², for the two new faces together.", "The slab's atoms weren't shaken in DFT, so any distortion that orders the orbitals at the face may have been missed. In our tests with a U on six faces whose ions have a choice of orbitals, shaking lowered two surface energies, by 12 and 23%.", "The slab is bare and stoichiometric. A learned potential (PET-OMat) chose its cut and starting positions, from which r²SCAN relaxed it, with its middle held. A reconstruction may have been missed, and no other thickness was tried.", "The values leave out spin–orbit coupling.", "The remaining notes are on the crystal's structure and ground state.", "Without a U, r²SCAN can turn an insulating oxide or halide with moments into a metal.", "r²SCAN can give a metal moments that are too large, or that the real one lacks, and can choose the wrong order."], "caution": "Some of these results are doubtful; see the notes after them.", "values": {"surface_energy_J_per_m2": 0.56, "work_function_eV": 6.97, "tensile_surface_stress_averaged_over_directions_N_per_m": -1.2, "outer_atoms_move_out_from_slab_middle_A": {"F": {"least": -0.6, "greatest": -0.1}, "Ir": -0.61}, "moment_within_spheres_of_topmost_atoms_μB": {"Ni": 1.67}, "their_moment_within_spheres_in_the_crystal_μB": {"Ni": 1.72}}, "structure": {"cell": {"a": 4.959, "c": 7.185}, "sites": [["Ni", "1a", 0, 0, 0], ["Ir", "2d", "1/3", "2/3", 0.3368], ["F", "3f", 0.6519, 0, 0.5], ["F", "6g", 0.0383, 0.3347, 0.1759]], "relaxed_in": "r²SCAN", "starting_structure": "a calculated one, made by putting other elements into a structure from the Materials Project or the Crystallography Open Database and relaxing it with the learned potential PET-OMat", "slab": {"atoms": 48, "thickness_A": 11.0, "surface_cell": {"a": 4.96, "b": 11.2, "gamma": 90.0}}}, "ground_state": {"method": "r²SCAN", "program": "dft", "energy_above_hull_meV_per_atom": 58, "magnetic_order": "ferromagnetic", "kind_of_order_is_decided_in_this_method": false}, "notes_on_the_results": {"notes": ["Relaxing moves F atoms by up to 2.0 Å, so the values are of a face that has rearranged, and may no longer end as it was cut.", "The slab has a gap of 0.13 eV, at whose middle the Fermi level is taken.", "In r²SCAN+U (U = 2.4 eV on Ni) the crystal is a metal. Here it's relaxed and cut without the U, which our slabs keep only for closed shells, or for magnets with a clear gap. The slab's d or f electrons may still have settled in other orbitals than the crystal's, which isn't checked directly.", "Another cut of this face gives 0.68 J/m².", "The remaining notes are on the crystal's structure and ground state.", "The magnetic order is undecided, since the lowest states are too close to rank with confidence.", "The Ni ions lie on a symmetry axis and, by a rough count from the net moment, may have their d level partly filled. Uniform strains that split it led to no clearly lower state, but no run started from a Jahn–Teller distortion that alternates from ion to ion. So r²SCAN could have missed a gap that needs such a distortion, or an order of the orbitals or charges.", "The ground state's Fermi level lies about 0.3 eV below a gap of about 1.6 eV, with 1 hole between them for every 12 atoms.", "Spin–orbit coupling takes the ground state's density of states at the Fermi level from 0.30 to 0.43 per eV per atom."]}, "run_times": {"this_property": ["The learned potential PET-OMat, first guess at the structure, which DFT may not use (12 atoms): 11 s on 4 vCPUs (Intel Xeon).", "The learned potential PET-OMat, screening and relaxations of candidate slabs, 4 runs (at most 96 atoms): from 2.7 min (1 face) to 8.0 min (13 faces) on 16 vCPUs (AMD EPYC), summing to 18 min.", "r²SCAN relaxation in a fixed cell, 4 runs (spin-polarised, cell with vacuum): from 4.0 min (48 atoms, 40 k-points, 9 steps) to 14 min (96 atoms, 16 k-points, 11 steps) on 16 vCPUs (AMD EPYC), summing to 30 min.", "r²SCAN relaxation in a fixed cell (36 atoms, 48 k-points, spin-polarised, cell with vacuum, 7 steps): 14 s on one H100 GPU.", "r²SCAN single point, 7 runs (spin-polarised): from 2.0 min (12 atoms, 1,320 k-points) to 9.5 min (96 atoms, 30 k-points, cell with vacuum) on 16 vCPUs (AMD EPYC), summing to 32 min.", "r²SCAN single point, 3 runs (spin-polarised): from 8 s (12 atoms, 1,408 k-points) to 14 s (24 atoms, 768 k-points) on one H100 GPU, summing to 35 s.", "r²SCAN single point with band energies (48 atoms, 55 k-points, bands at 18 k-points, spin-polarised, cell with vacuum): 9.3 min on 16 vCPUs (Intel Xeon).", "Together these used 24 vCPU-hours and 49 s of an H100.", "These runs were for 5 cuts of its faces together."]}}